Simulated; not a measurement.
{"formula": "Sr2ZnIn3", "space_group": "Cm", "property": "plasma frequency and Fermi velocity", "method": {"name": "r²SCAN", "program": "The DFT code and BoltzTraP2 26.3.1", "known_error": "In our tests on 28 metals, its plasma frequencies missed the measured ones by 13% in the median and were mostly too high, most of all in the magnets Fe and FeSn, at 1.7 and 2.6 times the measured."}, "notes": ["BoltzTraP2 interpolated the bands from 913 irreducible k-points. The sums over the Fermi surface are at 300 K, without spin–orbit coupling. The plasma frequency is Drude's, unscreened. All electrons are taken to have one mean free path λ, which isn't calculated. Correlations that make electrons heavier are left out."], "structure": {"cell": {"a": 11.684, "b": 4.944, "c": 8.076, "beta": 133.7}, "sites": [["Sr", "2a", 0, 0, 0], ["Sr", "2a", 0.0882, 0, 0.5875], ["Zn", "2a", 0.3748, 0, 0.558], ["In", "2a", 0.3819, 0, 0.1972], ["In", "2a", 0.6918, 0, 0.9888], ["In", "2a", 0.7165, 0, 0.4061]], "relaxed_in": "r²SCAN", "starting_structure": "a calculated one from the Alexandria database"}, "values": {"plasma_frequency_eV": 3.26, "rms_fermi_velocity_1e5_m_per_s": 6.02, "resistivity_times_mean_free_path_1e-16_ohm_m2": 28.9, "lowest_plasma_frequency_eV": 2.87, "highest_plasma_frequency_eV": 3.69, "resistivity_times_mean_free_path_along_best_axis_1e-16_ohm_m2": 23.5, "resistivity_times_mean_free_path_along_worst_axis_1e-16_ohm_m2": 35.1}, "ground_state": {"method": "r²SCAN", "program": "dft", "energy_above_hull_meV_per_atom": 4, "magnetic_order": "none"}, "notes_on_the_results": {"notes": ["The plasma frequency is 3.69 eV along b, 3.16 at 14° from the normal to the bc plane and 2.87 at 14° from c, with a root mean square of 3.26. On their own k-mesh, these sums have 0.32 states per eV and atom at the Fermi level.", "The resistivity times λ is 23.5 × 10⁻¹⁶ Ω m² along b, 30.5 at 20° from the normal to the bc plane and 35.1 at 20° from c, with a harmonic mean of 28.9."]}, "run_times": {"this_property": ["r²SCAN single point with band energies, 5 runs (6 atoms, 288 k-points): from 12 s (bands at 137 k-points) to 28 s (bands at 913 k-points) on 16 vCPUs (AMD EPYC), summing to 1.7 min.", "BoltzTraP2, band interpolation and Boltzmann transport, 3 runs (6 atoms, 4 bands): from 6 s (137 irreducible k-points) to 11 s (913 irreducible k-points) on 4 vCPUs (AMD EPYC), summing to 24 s.", "Together these used 29 vCPU-minutes."]}}